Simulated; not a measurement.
{"formula": "Na2NiCl2F2", "space_group": "C2/m", "property": "effective masses", "method": {"name": "r²SCAN+U without spin–orbit coupling or phonons, as the bare bands' conductivity masses, averaged over each edge's carriers at 300 K", "program": "The DFT code and BoltzTraP2 26.3.1"}, "notes": ["A carrier's mass is the harmonic mean over directions.", "The distance to the next band is the least at one k-point, among the states within 0.1 eV of the edge.", "A density-of-states mass is that of one band with both spins which would hold as many carriers.", "The moments are held in their order, which a real crystal may have lost at 300 K. Another order, even of nearly the same energy, can halve or double a heavy mass.", "Values are capped at 50 mₑ. A heavier mass is only rough, and the interpolation's noise can make it far too light.", "These masses can depend strongly on the U, and with the same U two codes differed by a quarter in one of our tests. Real carriers in such a crystal may hop as small polarons, which are left out.", "Coordinates of k are in the reciprocal axes of the conventional cell.", "The remaining notes are on the crystal's structure and ground state.", "In our tests on five chlorides and bromides, the gap in r²SCAN with a U was up to 1.5 eV too narrow. We have tested no fluoride, whose gap may be several eV too narrow.", "r²SCAN+U can choose the wrong magnetic order, or give one to a crystal that really has none."], "caution": "Some of these results are doubtful; see the notes after them.", "structure": {"cell": {"a": 11.841, "b": 3.578, "c": 6.426, "beta": 120.16}, "sites": [["Na", "4i", 0.2077, 0, 0.6704], ["Ni", "2a", 0, 0, 0], ["Cl", "4i", 0.4268, 0, 0.1687], ["F", "4i", 0.1711, 0, 0.292]], "relaxed_in": "r²SCAN+U (U = 2.4 eV on Ni)", "starting_structure": "a calculated one from the Alexandria database"}, "values": {"electron_mass_mₑ": 4.3, "electron_masses_by_direction_mₑ": {"along b": 1.7, "along c": 10, "normal to the bc plane": "over 50"}, "electron_density_of_states_mass_mₑ": 8.4, "effective_density_of_conduction_states_at_300_K_per_cm3": 6.1e+20, "conduction_bottom_at": "near k = (0.88, 0.22, −0.47)", "distance_to_the_next_conduction_band_of_its_spin_eV": 0.56, "distance_to_the_conduction_bottom_of_the_other_spin_eV": 1.77, "hole_mass_mₑ": 1.4, "hole_masses_by_direction_mₑ": {"along b": 0.55, "at 7° from [10−1]": 6.1, "at 28° from the normal to the ab plane": 12}, "hole_density_of_states_mass_mₑ": 2.1, "effective_density_of_valence_states_at_300_K_per_cm3": 7.5e+19, "valence_top_at": "zone-boundary point k = (1, 0, 0)", "distance_to_the_next_valence_band_of_its_spin_eV": 0.1, "distance_to_the_valence_top_of_the_other_spin_eV": 0.33}, "ground_state": {"method": "r²SCAN+U", "program": "dft", "energy_above_hull_meV_per_atom": 29, "magnetic_order": "ferromagnetic", "kind_of_order_is_decided_in_this_method": false}, "notes_on_the_results": {"notes": ["Electrons, whose edge lies at a point near k = (0.88, 0.22, −0.47): 1.67 mₑ along b, 10.5 along c and 190 normal to the bc plane, with a harmonic mean of 4.28. Their density-of-states mass, that of one band with both spins which would hold as many carriers as all their valleys do, is 8.41 mₑ. At the edge's own wavevector, the next band of its spin lies 0.78 eV higher. Among the states within 0.1 eV of the edge, that vertical distance falls to about 0.56 eV. The other spin's edge lies about 1.77 eV higher.", "The remaining notes are on the crystal's structure and ground state.", "The magnetic order is undecided, since the lowest states are too close to rank with confidence."], "on_the_method": {"known_error": "We have no test on magnets or on bands as narrow as its electrons', whose masses depend strongly on the functional and the U, and whose real carriers often hop as small polarons."}}, "run_times": {"this_property": ["r²SCAN+U single point with band energies, 6 runs (7 atoms, 384 k-points, spin-polarised): from 7 s (bands at 255 k-points) to 19 s (bands at 137 k-points) on 16 vCPUs, summing to 62 s.", "BoltzTraP2, band interpolation and Boltzmann transport (7 atoms, 4 bands, 642 irreducible k-points): 10 s on 4 vCPUs (Intel Xeon).", "Together these used 17 vCPU-minutes."]}}